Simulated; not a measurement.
{"formula": "RhIrZnSi", "space_group": "F-43m", "property": "band gap", "method": {"name": "HSE06, without phonons or spin–orbit coupling", "program": "dft", "known_error": "In our tests HSE06 closed several narrow gaps, of up to 0.3 eV, and an optical one of 0.75 eV. A zero can also be false where the real crystal has a lower symmetry."}, "values": {"band_gap_eV": 0.0, "band_gap_with_spin_orbit_eV": null}, "structure": {"cell": {"a": 5.917}, "sites": [["Rh", "4a", 0, 0, 0], ["Ir", "4b", 0.5, 0.5, 0.5], ["Zn", "4c", 0.25, 0.25, 0.25], ["Si", "4d", 0.75, 0.75, 0.75]], "relaxed_in": "r²SCAN", "starting_structure": "a calculated one from the Alexandria database"}, "ground_state": {"method": "r²SCAN", "program": "dft", "energy_above_hull_meV_per_atom": 77, "band_gap_eV": 0.0, "band_gap_with_spin_orbit_eV": 0.0, "magnetic_order": "none"}, "notes_on_the_results": {"notes": ["HSE06 with spin–orbit coupling wasn't run, since so plain a metal would have no gap with it either."]}, "run_times": {"this_property": ["HSE06 single point with band energies (4 atoms, 7×7×7 k-mesh, bands at 7 k-points): 18 s on 16 vCPUs (AMD EPYC)."]}}